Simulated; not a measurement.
{"formula": "HfZrCo2Zn", "space_group": "Imm2", "property": "electric field gradients and quadrupole couplings", "method": {"name": "r²SCAN", "program": "dft", "known_error": "In our tests on 74 crystals, none a known magnet or with a U, 83 quadrupole couplings lay typically 10% from the measured ones, but small ones can be far off, and in four salts with nearly degenerate d orbitals Fe's Mössbauer splittings were mostly 1.6 to 3 times too large."}, "notes": ["The gradients are for atoms at rest. Vzz is the tensor's principal value of largest size. A coupling is the size of eQVzz/h, for the isotope's tabulated quadrupole moment Q (Stone, IAEA, INDC(NDS)-0833, 2021).", "Spin–orbit coupling is left out, which can move the gradients at and beside Hf. In our tests it moved some heavy elements' by next to nothing, and Bi's in Bi₂Se₃ by over half.", "The gradients are those of the magnetic state, whose order, uneven filling of the orbitals or slight distortion can give a site a gradient or an asymmetry that the structure's symmetry forbids. Where it makes a site's atoms differ, the largest is given. An NQR line leaves out the hyperfine field of that order, which would split it.", "The remaining notes are on the crystal's structure and ground state.", "r²SCAN puts the magnetic metals Cr, Fe and Co too low in energy beside many of their compounds, so one that has been made can seem unstable, most of all where that element is among its competing phases.", "r²SCAN can give a metal moments that are too large, or that the real one lacks, and can choose the wrong order."], "caution": "Some of these results are doubtful; see the notes after them.", "structure": {"cell": {"a": 4.106, "b": 5.122, "c": 7.432}, "sites": [["Hf", "2a", 0, 0, 0], ["Zr", "2a", 0, 0, 0.417], ["Co", "4d", 0, 0.2823, 0.7066], ["Zn", "2b", 0, 0.5, 0.2084]], "relaxed_in": "r²SCAN", "starting_structure": "a calculated one from the Open Quantum Materials Database"}, "values": {"sites": {"Hf": {"Vzz_1e21_V_per_m2": 5.27, "asymmetry": 0.49, "isotope": "177Hf", "quadrupole_coupling_size_MHz": 429, "highest_NQR_line_MHz": 89.7}, "Zr": {"Vzz_1e21_V_per_m2": 2.07, "asymmetry": 0.7, "isotope": "91Zr", "quadrupole_coupling_size_MHz": 8.8, "highest_NQR_line_MHz": 2.45}, "Co": {"Vzz_1e21_V_per_m2": -1.22, "asymmetry": 0.73, "Vzz_axis": "at 81° to its shortest bond (to Co)", "isotope": "59Co", "quadrupole_coupling_size_MHz": 12.4, "highest_NQR_line_MHz": 2.51}, "Zn": {"Vzz_1e21_V_per_m2": 8.3, "asymmetry": 0.74, "isotope": "67Zn", "quadrupole_coupling_size_MHz": 24.5, "highest_NQR_line_MHz": 6.77}}}, "ground_state": {"method": "r²SCAN", "program": "dft", "energy_above_hull_meV_per_atom": 72, "magnetic_order": "antiferromagnetic"}, "notes_on_the_results": {"notes": ["By Löwdin's projections, Co's d orbitals hold 7.90 electrons, and dxy + dx²−y² − (dxz + dyz)/2 − dz² is −0.18, with z along the axis of Vzz. These counts move charge from anions to cations, so they compare only between sites with like neighbours, and to about 0.03 electron. A positive imbalance makes Vzz more positive, but uneven p orbitals, which aren't counted, often outweigh it.", "At Hf, Zr and Zn, a coarser mesh of k-points may change the gradient by up to a quarter, or by 0.04 × 10²¹ V/m² where it is small."]}, "run_times": {"this_property": ["r²SCAN single point with electric field gradients, 2 runs (10 atoms, spin-polarised): 75 s (1,188 k-points) and 2.0 min (2,464 k-points) on 16 vCPUs (AMD EPYC).", "r²SCAN single point (10 atoms, 576 k-points, spin-polarised): 54 s on 16 vCPUs (AMD EPYC).", "Together these used 67 vCPU-minutes."]}}